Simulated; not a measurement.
{"property": "capture of carriers at a defect's level", "host": "monoclinic HfO₂", "formula": "HfO2", "space_group": "P2_1/c", "defect": "C on a site of O next to Y on a site of Hf", "symbol": "C_O–Y_Hf", "level": "(-1/-2)", "lies_on": "site 1 of O's 2 kinds (4 Hf at a mean 2.20 Å in the crystal)", "method": "Every value is calculated by DFT, and not measured, in our plane-wave PAW DFT code. Each is under its method's name: the screened hybrid HSE06; DD-r²SCAN, which is r²SCAN with a share of 1/ε∞ = 0.22 of unscreened exact exchange; the middle-range hybrid HISS; or plain r²SCAN, whose gap is too narrow. The cell has 144 sites, on r²SCAN's lattice, with one mean-value k-point and smooth cutoffs centred on 510 eV (HSE06 and HISS) and 540 eV (DD-r²SCAN and r²SCAN). Each charge's start came from a search of many sites, shapes and spins in r²SCAN and HSE06, on an earlier build. HSE06 relaxed those starts. To find two states that a downhill path joins, one charge's structure is then given the other charge and relaxed. Each method relaxed both states at those spins, and followed each along the line through the minima, with closed shells kept unpolarised. Lower electronic states were searched for at both minima's structures, and not at the other points. The points take a looser SCF tolerance than the default, which moved a test's energy by under 0.2 meV. Where the carrier leaves its orbital on the defect, the difference of the two curves is extended as a straight line. Levels have Kumagai and Oba's correction (Phys. Rev. B 89, 195205), and count from that method's own band edges. The ions beyond the cell are added, as a second vibration that a point charge displaces, to the relaxation energies, Huang–Rhys factors, light, barriers and cross-sections. Cross-sections follow Alkauskas, Yan and Van de Walle (Phys. Rev. B 90, 075202), on each method's anharmonic curves. All take HSE06's electron–phonon coupling with the bands within 26 meV of the edge, uncorrected for the cell's charge, and a point charge's Sommerfeld factor at HSE06's harmonic mean mass. That analysis is by our own code. There is no spin–orbit coupling, dispersion term, vibrational entropy or narrowing of the gap by vibrations.", "lab_check": {"result": "This kind missed most of the marks that were set before it was compared with measurements. Only its levels passed. The figures are HSE06's, mostly for Si, Ge and GaN, and no gate oxide or silicon nitride was checked.", "levels": "Passed in HSE06 and DD-r²SCAN, and missed in the other two. 55 of 57 were found, and missed by 0.13 eV on average (10% of the gap), and by up to 0.67. DD-r²SCAN's missed by 0.13, HISS's by 0.18 and r²SCAN's by 0.28. Differences within a host missed by 0.14 eV, which is 90% of their mean size, though those over 0.2 eV had the right sign in 93% of pairs. The only three in oxides (Ga₂O₃ and ZnO) were all about 0.4 eV too shallow (34 to 71% of their depth). HSE06's gaps of GaN and AlN are 8% too narrow, and the other hybrids' 5 to 16% too wide. Oxides' gaps may be further off.", "relaxation_energies": "Missed. 20 were too large by 0.17 eV on average (53% of the measured mean), as an offset and not a factor, and the other hybrids' were larger still. In GaN about 0.07 eV of that comes from how the measured ones are defined. Changes within a host were good to 28%, and those over 0.1 eV had the right sign in 96% of pairs. Ten phonon energies were 37% too low, largely as they leave out the ions beyond the cell.", "light": "Missed. All 16 energies were too low, by 0.45 eV on average (17%; DD-r²SCAN's missed by 12% and HISS's by 11%) and by up to 1.3 in ZnO, though changes over 0.2 eV within a host all had the right sign. Ten widths in GaN were within 11% on average, but their order was unreliable.", "cross_sections": "Missed badly. 30 of 44 got a value. The 16 that release under three times their relaxation energy were off by a median factor of 10, and by up to 10⁵. The other 14 were off by a median factor of about 6,000, and by up to 10¹⁰ or more, nearly all too low, as were all 7 at attractive centres.", "barriers": "Missed. The cross-sections' own had a value for only 11, which missed by 0.02 eV on average, or as much as their size. Of the 16 classical barriers on the curves, 8 were under 0.1 eV, and the rest were 0.12 to 2.3 eV. So a high barrier or a small cross-section here doesn't show that the real capture is slow."}, "known_error": "A random sample, of 69 levels of 25 defects, was repeated in HSE06 in a cell about twice as large, at one k-point. In gaps over 2 eV the levels moved by 0.3% of the gap on average, the relaxation energies by 1.5% of their mean and the barriers by 5% of theirs. In narrower gaps those were 1.3%, 7% and 27%, the last mostly in a few cases. Cross-sections typically moved under twofold, but at worst by over 10⁵ (in Ge). By the later, fuller set of those repeats, about one in nine distances between the minima, and one in seven Huang–Rhys factors, moved by 10% or more. Searching 26 crossings in all coordinates changed their barriers by about 20% of their mean, and lowered 5 by over 0.1 eV. In a small cell, VASP's HSE06 repeated 172 sums of the two relaxation energies to 0.3% of their mean in the wider gaps, and to 0.5% in the narrower. In one more it ended in another electronic state, and was 55% higher. A barrier that rests on an extended curve is rough. Searching 61 defects again, with three times the random moves, found a lower state at 7 of their 183 stable charges (4%).", "definitions": "Q is the mass-weighted distance along the straight line from the higher charge's minimum (x = 0) to the lower's (x = 1). A charge's relaxation energy is its energy at the other's structure above its own minimum. Its phonon energy is from the cell's curvature along Q about that minimum, and its Huang–Rhys factor counts the phonons in its relaxation. A barrier on the curves is the least classical energy at which the two states meet, with the carrier at its band's edge. Tunnelling or a crossing off the line can make a real activation energy far lower, and a repulsive centre's field adds to it. Marcus's is (released − λ)²/4λ, for the mean relaxation energy λ, where the two are within twofold. A capture is inverted if it releases more than the final charge's relaxation energy. Light's energies are vertical ones, between the level and that band's edge. They're given where they lie in the gap and both charges keep the carrier on the defect, and don't show that it glows. A width is at half height, for a Gaussian. It takes one vibration along the line for all those in the cell, and so is narrower than they would give wherever soft and stiff ones both take part. A cross-section is for direct capture by many phonons alone, into one final structure, and is the coefficient over √(3kT/m), with the density-of-states mass. It leaves out capture through excited or hydrogen-like states, other vibrations, Auger capture and light, so a real one can be far larger. The carrier is taken to be in its band, though many oxides trap holes by themselves. A host's atom between the sites, with an empty site beside it, has sometimes just swung aside by about 1 Å, with its bonds whole. A small v is a vacancy.", "notes_with_values_in_HSE06_unless_they_name_another_method": ["In this host HSE06 traps a hole with no defect, about 0.11 eV from its band's edge. So a defect binds one only by as much as its level is deeper than that.", "Some of these results are doubtful; see the notes after them."], "band_gap_eV": {"HSE06": 5.72, "DD-r²SCAN": 6.58, "HISS": 6.58, "r²SCAN": 4.59}, "level_above_valence_band_eV": {"HSE06": 3.58, "DD-r²SCAN": 3.87, "HISS": 4.13, "r²SCAN": 2.64}, "distance_between_the_minima_u½Å": {"HSE06": 5.09, "DD-r²SCAN": 5.08, "HISS": 5.11, "r²SCAN": 5.09}, "longest_move_of_an_atom_Å": {"HSE06": 0.47, "DD-r²SCAN": 0.47, "HISS": 0.47, "r²SCAN": 0.46}, "part_of_each_relaxation_energy_from_ions_beyond_the_cell_eV": 0.28, "states": [{"charge": -1, "net_spin_μB": 0, "structure_in_HSE06": "One C lies 0.61 Å from a 4-fold site of O, with 1 O at 1.59 Å, 3 Hf at 2.08 to 2.29 Å and 1 Y at 2.43 Å. One Y lies on a 7-fold site of Hf, with 6 O at 2.18 to 2.36 Å and 1 C at 2.43 Å. Those two atoms are 2.43 Å apart.", "relaxation_energy_eV": {"HSE06": 2.11, "DD-r²SCAN": 2.13, "HISS": 2.21, "r²SCAN": 1.86}, "phonon_energy_meV": {"HSE06": 39, "DD-r²SCAN": 39, "HISS": 40, "r²SCAN": 36}, "Huang_Rhys_factor": {"HSE06": 50.0, "DD-r²SCAN": 51.0, "HISS": 51.0, "r²SCAN": 47.0}}, {"charge": -2, "net_spin_μB": 1, "structure_in_HSE06": "One C lies on a 4-fold site of O, with 3 Hf at 2.13 to 2.18 Å, 1 Y at 2.26 Å and 3 O at 2.43 to 2.72 Å. One Y lies on a 7-fold site of Hf, with 6 O at 2.18 to 2.39 Å and 1 C at 2.26 Å. Those two atoms are 2.26 Å apart.", "relaxation_is_a_rough_one_from_an_extended_curve_in": "HSE06, DD-r²SCAN, HISS and r²SCAN", "relaxation_energy_eV": {"HSE06": 2.99, "DD-r²SCAN": 3.18, "HISS": 3.29, "r²SCAN": 2.84}, "phonon_energy_meV": {"HSE06": 31, "DD-r²SCAN": 32, "HISS": 32, "r²SCAN": 30}, "Huang_Rhys_factor": {"HSE06": 90.0, "DD-r²SCAN": 94.0, "HISS": 96.0, "r²SCAN": 88.0}}], "electron_capture": {"reaction": "C_O–Y_Hf(-1) + e⁻ → C_O–Y_Hf(-2)", "centre": "repulsive", "energy_released_eV": {"HSE06": 2.14, "DD-r²SCAN": 2.71, "HISS": 2.45, "r²SCAN": 1.95}, "barrier_rests_on_an_extended_curve_in": "HSE06, DD-r²SCAN, HISS and r²SCAN", "barrier_on_the_curves_eV": {"HSE06": 0.08, "DD-r²SCAN": 0.02, "HISS": 0.07, "r²SCAN": 0.09}, "Marcus's_barrier_eV": {"HSE06": 0.02, "DD-r²SCAN": 0.0, "HISS": 0.01, "r²SCAN": 0.02}, "absorbed_light_that_frees_the_carrier_eV": {"HSE06": 4.26, "DD-r²SCAN": 4.84, "HISS": 4.65, "r²SCAN": 3.81}, "direct_multiphonon_cross_section_at_300_K_cm²": {"HSE06": 1.2e-17, "DD-r²SCAN": 9.4e-17, "HISS": 1.6e-17, "r²SCAN": 8.2e-18}, "its_range_among_the_hybrids_in_decades": 0.9, "in_HSE06": {"coupling_eV_per_u½Å": 0.023, "coupling_taken_at": "C_O–Y_Hf(-2)", "Sommerfeld_factor_at_300_K": 0.009, "coefficient_at_300_K_cm³_per_s": 1.1e-10, "cross_section_cm²": {"150 K": 9.8e-19, "450 K": 3.9e-17}, "its_activation_energy_near_300_K_eV": 0.09}}, "hole_capture": {"reaction": "C_O–Y_Hf(-2) + h⁺ → C_O–Y_Hf(-1)", "centre": "attractive", "energy_released_eV": {"HSE06": 3.58, "DD-r²SCAN": 3.87, "HISS": 4.13, "r²SCAN": 2.64}, "barrier_on_the_curves_eV": {"HSE06": "not found, as the level stops moving", "DD-r²SCAN": "not found, as the level stops moving", "HISS": "not found, as the level stops moving"}, "Marcus's_barrier_eV": {"HSE06": 0.1, "DD-r²SCAN": 0.14, "HISS": 0.17, "r²SCAN": 0.01}, "emitted_light_eV": {"HSE06": 1.46, "DD-r²SCAN": 1.74, "HISS": 1.92, "r²SCAN": 0.78}, "its_width_at_0_K_eV": {"HSE06": 0.48, "DD-r²SCAN": 0.48, "HISS": 0.49, "r²SCAN": 0.45}, "doubts_on_the_cross_section": "In r²SCAN the curves cross close to the minimum at which the coupling was taken, where a coupling that is linear in the move vanishes, so the cross-section may be off tenfold or more, mostly by being too small. An attractive centre often captures much faster through its hydrogen-like states.", "direct_multiphonon_cross_section_at_300_K_cm²": {"r²SCAN": 3e-17}, "in_HSE06": {"coupling_eV_per_u½Å": 0.011, "coupling_taken_at": "C_O–Y_Hf(-2)", "Sommerfeld_factor_at_300_K": 30.0}}, "agreement_between_methods": {"the_level_lies": {"in the gap's upper half": "HSE06, DD-r²SCAN, HISS and r²SCAN"}, "the_electron's_capture_is": {"not inverted": "HSE06, DD-r²SCAN, HISS and r²SCAN"}, "the_hole's_capture_is": {"inverted": "HSE06, DD-r²SCAN, HISS and r²SCAN"}, "range_of_λ_among_the_hybrids_as_percent_of_its_mean": 8}, "atoms_in_HSE06": {"orbital_that_takes_the_carrier": "By Löwdin's projections at x = 0.5 and one k-point, which can make like atoms differ, it has 45% on C1 (mostly p), 18% on O1 (mostly p), 9% on Y1 (mostly d) and 7% on Hf3 (mostly d), and 2% on the half of the atoms that is furthest from the defect.", "bonds_and_near_distances_that_change_most_Å_from_-1_to_-2": ["O1–C1 1.587 → 2.426", "Hf4–O1 2.336 → 2.010", "C1–Y1 2.432 → 2.257", "Hf3–C1 2.294 → 2.159", "Hf2–O11 2.116 → 2.234", "Hf1–O10 2.083 → 2.157"], "columns": "atom | place at x = 0, in Å from the defect's middle | move to x = 1, in Å | moments at x = 0 and 1, in μB | Bader charges likewise", "nearest_atoms": ["C1 | -0.55 -0.76 -0.77 | 0.44 0.06 0.13 | 0.00 0.53 | -1.17 -1.63", "Y1 | 0.55 0.76 0.77 | 0.06 0.07 0.08 | 0.00 0.12 | 2.23 2.18", "O1 | -1.93 -1.18 -1.43 | -0.42 0.09 -0.05 | 0.00 0.09 | -1.21 -1.33", "Hf1 | -1.64 -1.83 0.64 | 0.05 0.09 -0.16 | 0.00 0.04 | 2.60 2.63", "Hf2 | -1.09 0.59 -2.32 | -0.02 -0.15 0.13 | 0.00 0.06 | 2.64 2.65", "O2 | 2.41 -0.30 1.19 | 0.05 0.01 0.00 | 0.00 0.01 | -1.37 -1.37", "O3 | 1.85 2.42 0.09 | 0.00 0.03 0.01 | 0.00 0.00 | -1.37 -1.37", "O4 | -1.02 2.00 1.88 | 0.00 0.03 0.04 | 0.00 0.00 | -1.42 -1.42", "Hf3 | 0.97 -2.16 -1.76 | 0.06 0.00 0.00 | 0.00 0.06 | 2.70 2.67", "O5 | 1.39 1.51 2.80 | 0.03 0.01 0.06 | 0.00 0.01 | -1.36 -1.36", "O6 | -0.52 -0.79 2.16 | -0.02 0.02 -0.01 | 0.00 0.01 | -1.41 -1.40", "O7 | -0.51 2.05 -0.90 | -0.04 -0.02 0.04 | 0.00 0.00 | -1.41 -1.41", "O8 | -0.51 -3.44 -0.73 | 0.00 0.04 -0.04 | 0.00 0.01 | -1.40 -1.40", "O9 | 0.47 -0.68 -3.28 | -0.02 -0.03 0.00 | 0.00 0.01 | -1.41 -1.41", "O10 | -0.90 -3.30 1.91 | -0.01 0.04 -0.06 | 0.00 0.00 | -1.41 -1.41", "Hf4 | -4.01 -2.20 -1.74 | -0.01 0.02 -0.01 | 0.00 0.01 | 2.77 2.75", "O11 | 0.00 2.00 -3.46 | -0.03 -0.04 0.05 | 0.00 0.00 | -1.41 -1.41", "Hf5 | 3.95 0.41 -2.18 | 0.01 -0.01 -0.01 | 0.00 0.00 | 2.77 2.76"]}, "curves_in_HSE06": {"columns": "x | Q in u½Å | the cell's energy in eV above its own minimum, of C_O–Y_Hf(-1) | of C_O–Y_Hf(-2). Brackets mark a point that the curve leaves out, as one charge's electrons are changing their state there or before it, and a dash one that wasn't obtained.", "points": ["-0.54 | -2.72 | 2.675 | –", "-0.43 | -2.18 | 1.459 | –", "-0.31 | -1.57 | 0.633 | –", "-0.22 | -1.11 | 0.281 | (2.724)", "0.00 | 0.00 | 0.000 | (2.349)", "0.25 | 1.27 | 0.209 | 1.595", "0.50 | 2.54 | 0.659 | 0.731", "0.75 | 3.82 | 1.210 | 0.184", "1.00 | 5.09 | 1.828 | 0.000", "1.22 | 6.20 | 2.419 | 0.146", "1.44 | 7.33 | (3.080) | 0.609", "1.66 | 8.46 | – | 1.398", "1.90 | 9.68 | – | 2.616"]}, "host_crystal": {"primitive_cell_Å": ["5.1136 0.0000 -0.0068", "0.0000 5.1816 0.0000", "-0.8647 0.0000 5.2237"], "supercell_matrix": [[-1, 2, -1], [1, 2, 1], [2, -1, -1]], "nearest_image_Å": 12.4, "means_over_directions_in_r²SCAN": {"optical_permittivity": 4.55, "static_permittivity": 17.6, "mean_longitudinal_optical_phonon_meV": 83}, "masses_of_one_band_and_valley_in_HSE06": {"electron": {"density_of_states": 1.6, "harmonic_mean": 1.3}, "hole": {"density_of_states": 3.1, "harmonic_mean": 2.7}}}, "notes_on_the_results": {"notes_with_values_in_HSE06_unless_they_name_another_method": ["C_O–Y_Hf(-1) is never the lowest charge (a negative U), by at least 0.03 eV: 0 and -2 are equal at 3.40 eV from the valence band's edge, though their lowest states and its own aren't all on one kind of site.", "At the other charge's structure C_O–Y_Hf(-1) has a lower electronic state than the one whose values are given: by 0.38 eV in HSE06 (net spin 2 μB), 0.47 eV in DD-r²SCAN (net spin 0 μB), 0.52 eV in HISS (net spin 2 μB) and 0.39 eV in r²SCAN (net spin 2 μB).", "This C_O–Y_Hf(-2) lies 0.21 eV above the lowest that was found at that charge, and so is metastable. The level between the two charges' lowest states is at 3.37 eV from the valence band's edge.", "In the search for starts this pair at -2 lay above its separated parts at every Fermi level, so there it isn't bound, and would last only while they can't move.", "In HSE06, DD-r²SCAN and HISS the level stops moving along the line before it reaches the valence band. An excited state, which an extended curve may follow, or other motions could still take it there, so this doesn't show that holes are captured slowly."]}, "run_times": ["HSE06 relaxation and search for lower electronic states in our DFT code, 4 runs (144 atoms): 33 to 367 s each on one H100.", "HSE06 in our DFT code: both charges' relaxations, the points of both curves, and the searches for lower electronic states (144 atoms): 307 s on one H100.", "HSE06 relaxation of the perfect supercell, and band edges in the primitive cell, in our DFT code (144 atoms): 19 s on one H200.", "HSE06 electron–phonon couplings with the band edges in our DFT code (144 atoms): 168 s on one H100.", "DD-r²SCAN in our DFT code: both charges' relaxations, the points of both curves, and the searches for lower electronic states (144 atoms): 347 s on one H100.", "DD-r²SCAN relaxation of the perfect supercell, and band edges in the primitive cell, in our DFT code (144 atoms): 17 s on one H200.", "HISS in our DFT code: both charges' relaxations, the points of both curves, and the searches for lower electronic states (144 atoms): 415 s on one H100.", "HISS relaxation of the perfect supercell, and band edges in the primitive cell, in our DFT code (144 atoms): 49 s on one H200.", "r²SCAN in our DFT code: both charges' relaxations, the points of both curves, and the searches for lower electronic states (144 atoms): 1,975 s on 32 vCPUs (AMD EPYC 9755).", "r²SCAN relaxation of the perfect supercell, and band edges in the primitive cell, in our DFT code (144 atoms): 20 s on 32 vCPUs (AMD EPYC)."]}